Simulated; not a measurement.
{"fragment": "H", "formula": "H", "covered_by": "CH2CHCH2*, 3 in the cell, or 2.9 a nm²", "face": "δ-Ni₂Si(100)", "about": "Part of a network of reactions for the thermal atomic layer deposition of Ni2Si on itself. The slab was cut from the crystal at rev-vdW-DF2's lattice (a = 5.016, b = 3.715, c = 7.040 Å), and is 6.9 Å thick, with its lowest 44% of atoms held and Ni outermost. In rev-vdW-DF2 it had the lowest surface energy, by only 1 to 3%, of 57 endings of 9 low-index faces that aren't polar, each in its smallest cell, at chemical potentials midway between those of the film's equilibria with its two neighbouring solids. In rev-vdW-DF2's tests of this slab with Cl, CO and an adatom, a finer k-mesh than the energies' moved an energy of adsorption by up to 0.007 eV (0.5%), a wider cell (where the site was the same) by 0.009 eV (0.7%), and more held layers by 0.07 eV (5.0%), where the percentages are of those energies' mean size. The film is taken to be this form of the crystal, though it may grow in another, or be amorphous.", "method": "Plane-wave PAW DFT in our DFT code. rev-vdW-DF2 made the structures and vibrations, from starts that learned potentials proposed, and r²SCAN+rVV10, optB88-vdW and RPBE are single points on those structures. optB88-vdW is close kin to rev-vdW-DF2, so their agreement shows little. RPBE has no dispersion, so it binds large fragments too weakly, to the slab and to each other. A star marks what is adsorbed. Energies are electronic, with no zero-point energy unless they say so. PET-MAD ran with D3 dispersion. The slab is Ni48Si24, with its lowest 32 atoms held, in a cell of 1.05 nm² by 22.5 Å, with a dipole correction. Its k-mesh is 2×2 shifted for structures and 3×3 for energies, which are extrapolated from a Gaussian smearing of 0.2 eV. Each energy had a search for lower electronic states. rev-vdW-DF2's also tested for a magnet, and the other methods have spin only where it found one. In a bond or a structure the slab's atoms are marked (s) and the layer's (l), and z is from the slab's highest atom under the layer alone. Atoms count as bonded within 1.22 times the sum of their covalent radii plus 0.1 Å, and hollows of different stacking aren't told apart. Wavenumbers are with the slab held still, so by the reduced mass the stretch of a bond to one of its atoms is too low, by up to about half where that atom is much the lighter. The layer is held still too, so the stretch of a heavy atom's bond to one of its light atoms can be several times too low. The layer's copies are spectators, and whatever the equation names is added to them. Every structure has that same count, which stay whole on the slab but are arranged anew, and its energy is taken against the layer alone, as its own search arranged it, which needn't be the lowest way. What is added can squeeze the spectators into the rest of a small cell, which can cost more than on a wide face at this coverage. Only a metal atom that is added, bare or in a complex, may bond to spectators, and not if one of its ligands is their like. Any other bond to one counts as another species, and so as another step. Whether such a layer would form, or last at a process's temperature, isn't tested here.", "the_layer_alone_in_rev-vdW-DF2": {"copies_by_their_bonds": {"C to 1 Ni (×3)": 3}}, "known_errors": ["Against 9 binding energies of H, O and small molecules on Ru, Rh and Ir, derived from measurements, the mean absolute error was 0.33 eV (29% of the mean size) in rev-vdW-DF2, 0.49 (43%) in r²SCAN+rVV10, 0.33 (29%) in optB88-vdW and 0.29 (25%) in RPBE. In rev-vdW-DF2, all of them were too strong. RPBE's error is mostly that of NH₃ and two alkanes, which it binds too weakly or not at all. In rev-vdW-DF2, 7 differences between them of over 0.2 eV (0.61 on average) were 25% off, and 100% had the right sign. So rev-vdW-DF2 missed our pass mark (0.2 eV and 25%, with differences under 50% off and 85% right in sign). Trends between faces are barely tested. No measured case had a halogen, a precursor or a large ligand, or was on Mo or a compound.", "That check is of clean faces. Among spectators only two values were checked, water's binding among O on Ru and CO's barrier to burning among O on Rh (with 0.44 of a layer, against the measured 0.5), and the mean absolute error was 0.18 eV (20% of the mean size) in rev-vdW-DF2, 0.33 (37%) in r²SCAN+rVV10, 0.18 (21%) in optB88-vdW and 0.27 (30%) in RPBE. These are too few for a pass.", "A lower arrangement may exist. A fragment that is no step's reactant has seldom had such a start.", "Of 161 random states and tops on covered faces, a search twice as long from another seed found one lower by over 0.1 eV for 29 (18%), by 1.12 eV at most, and only a higher one for 25. It found one for 1 of the 2 that had none.", "In 14 random cases with no spin in the narrower cells, VASP's r²SCAN+rVV10 gave the saddles' heights over their two ends within 0.008 eV of this program's on average (1.0% of their mean size), and 0.04 eV at worst."], "search": "The learned potential PET-MAD relaxed 64 starts, and then 32 changes to the lowest. Some were set aside, as it bonded to a spectator (4 starts); a spectator broke up (2 starts). Another learned potential relaxed the lowest again. DFT relaxed 5 of the proposed structures.", "reaction": "0.5 H2(g) → H*", "its_energy_eV": {"covered": {"rev-vdW-DF2": -0.3, "r²SCAN+rVV10": -0.38, "optB88-vdW": -0.24, "RPBE": -0.12, "range": "0.26 eV, 100% of their mean size (0.14 eV without RPBE)", "signs": "agree"}, "clean": {"rev-vdW-DF2": -0.27, "r²SCAN+rVV10": -0.34, "optB88-vdW": -0.22, "RPBE": -0.18}}, "rise_from_the_clean_face_eV": {"rev-vdW-DF2": -0.03, "r²SCAN+rVV10": -0.04, "optB88-vdW": -0.02, "RPBE": 0.06, "range": "0.10 eV, of values near zero (0.02 eV without RPBE)", "signs": "differ, but only by RPBE's"}, "in_rev-vdW-DF2": {"bonded": "H to 2 Ni", "bonded_on_the_clean_face": "H to 2 Ni", "bonds_to_the_slab_Å": {"H1–Ni(s)": [1.63, 1.68]}, "bader_charge_e": -0.23, "work_function_eV": {"the_layer_alone": 4.24, "with_it": 4.25}, "wavenumbers_cm-1": "397 1044 1334", "to_the_nearest_spectators_Å": ["H1–C(l) 2.60", "H1–H(l) 2.65", "H1–H(l) 4.87"], "structure_Å": "H1 0.00 0.00 0.66; Ni(s) 0.63 0.76 -0.64; Ni(s) -1.21 -0.94 -0.02; C(l) -2.25 -0.76 1.70; H(l) 2.30 -0.84 1.67; H(l) 3.53 2.90 2.35"}, "run_times": ["a search for a fragment's layers with the learned potential PET-MAD (152 atoms): 7,235 s on 16 vCPUs (AMD EPYC).", "anneals by molecular dynamics, and relaxations with a learned potential, and not DFT (96 atoms): 108 s on one shared H100.", "relaxations with a learned potential, and not DFT, 2 runs (96 to 97 atoms): 1 to 2 s each on one shared H100.", "rev-vdW-DF2 relaxation of a slab in our DFT code, 10 runs (96 to 97 atoms): 79 to 288 s each on 16 vCPUs (AMD EPYC, Intel Xeon).", "rev-vdW-DF2 single point on a slab in our DFT code, with a search for lower electronic states, 4 runs (96 to 97 atoms): 37 to 672 s each on 16 vCPUs (AMD EPYC, Intel Xeon).", "a search for a fragment's poses with the learned potential PET-MAD (73 atoms): 54 s on 16 vCPUs (AMD EPYC).", "a search for a fragment's poses among spectators with the learned potential PET-MAD (97 atoms): 455 s on 16 vCPUs (Intel Xeon).", "r²SCAN+rVV10 single point on a slab in our DFT code, with a search for lower electronic states, 2 runs (96 to 97 atoms): 152 to 168 s each on 16 vCPUs (AMD EPYC).", "optB88-vdW single point on a slab in our DFT code, with a search for lower electronic states, 2 runs (96 to 97 atoms): 81 to 130 s each on 16 vCPUs (AMD EPYC, Intel Xeon).", "RPBE single point on a slab in our DFT code, with a search for lower electronic states, 2 runs (96 to 97 atoms): 49 to 102 s each on 16 vCPUs (AMD EPYC, Intel Xeon).", "rev-vdW-DF2 force constants of an adsorbate by finite differences in our DFT code (97 atoms): 70 s on 16 vCPUs (AMD EPYC)."]}